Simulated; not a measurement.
{"material": "amorphous Zr₆₅Hf₃₅ oxide", "family": "amorphous high-κ oxides", "design": {"base": "Zr", "second": "Hf", "second_percent": 35, "third": null, "third_percent": 0, "fourth": null, "fourth_percent": 0, "nitrogen": 0}, "nominal_atomic_percent": {"Hf": 11.67, "O": 66.67, "Zr": 21.67}, "method": "The learned potential PET-MAD-S 1.6 cooled 6 melts of about 102 atoms (starting temperature 4000 to 4500 K) at 88 to 99 K/ps, with its pressure corrected to DFT's, to 45% of their starting temperature, and then to 300 K in a few ps. r²SCAN+rVV10 then relaxed each glass's atoms and volume at 0 K. Springs kept the hot anions from pairing. So fast a quench leaves more disorder than a real glass has, and the composition may really crystallise or unmix. VASP then calculated the cells in r²SCAN+rVV10 at one k-point, without spin. A cell counts as relaxed if no force is over 0.15 eV/Å. A learned potential proposes how the ions follow a strain or a field, and directions in which it slides are pinned. That can leave one cell's modulus a fifth too high. The moduli are Voigt's averages, an upper bound. Neighbours are counted within 1.32 times the cation's usual distance to its three nearest anions, and their means are over the cations. The mean bond length averages each kind of bond's median. The formation energy is from the elements' crystals and molecules, whose runs had their own cutoff and k-meshes, with no correction. The electrons' responses are plain r²SCAN's. The spectrum is of independent electrons on a finer mesh, with the empty bands raised by HSE06's shift. Tauc's line is fitted where α is 30,000 to 200,000 per cm, and no gap is given where it ends well below the cells' lowest transitions. The index is at 633 nm, from ε∞ in a finite field, with that spectrum's dispersion.", "check_against_measurements": {"summary": "Against measurements on dense films and bulk glasses of oxides and oxynitrides, this method's mean error, and its root-mean-square error in a change, were: density 1% low and 5% (45 cases); Young's modulus 18% low and 21% (29 cases); index 1% high and 3% (34 cases); dielectric constant κ 3% low and 37% (76 cases); Tauc gap 13% low and 23% (31 cases, and 1 with no value). Over amorphous materials of all sorts, they were 1% high and 2% for 50 bond lengths, and 1% high and 13% for 53 coordination numbers. No formation energy or thermal conductivity was compared.", "properties": {"density": {"bar": "met", "least_change_taken_as_resolved": "12%"}, "Young's modulus": {"bar": "missed, with an error in a change of 21% (23% among films), against a bar of 11% and 64% for predicting no change", "least_change_taken_as_resolved": "26%"}, "refractive index": {"bar": "missed, with an error in a change of 4.1% among films, against a bar of 3.5% and 19% for predicting no change", "least_change_taken_as_resolved": "7%"}, "dielectric constant κ": {"bar": "missed, with an error in a change of 37% (45% among films), against a bar of 15% and 90% for predicting no change", "least_change_taken_as_resolved": "57%"}, "Tauc gap": {"bar": "missed, with an error in a change of 23%, against a bar of 9% and 39% for predicting no change", "least_change_taken_as_resolved": "26%"}, "mean bond length": {"bar": "missed, with an error in a change of 2.7% among films, against a bar of 2% and 22% for predicting no change", "least_change_taken_as_resolved": "4%"}, "mean coordination number": {"bar": "missed, with an error in a change of 13% (15% among films), against a bar of 10% and 69% for predicting no change", "least_change_taken_as_resolved": "17%"}}}, "known_limit": "In the comparison with measurements, five of nine films with much La or Zr had a calculated κ of 1.6 to 1.8 times the measured one, though two of LaLuO₃ had a third too little. So a rise in κ that comes from adding either may not be real.", "density_g_per_cm3": {"mean": 6.902, "standard_error": 0.023, "cells": 6}, "youngs_modulus_gpa": {"mean": 139.777, "standard_error": 4.994, "cells": 6}, "refractive_index": {"mean": 2.165, "standard_error": 0.008, "cells": 4}, "static_dielectric_constant": {"mean": 23.032, "standard_error": 1.154, "cells": 4}, "tauc_gap_ev": {"mean": 5.103, "standard_error": 0.065, "cells": 4}, "mean_coordination": {"mean": 6.512, "standard_error": 0.048, "cells": 6}, "mean_bond_length_angstrom": {"mean": 2.121, "standard_error": 0.003, "cells": 6}, "formation_energy_ev_per_atom": {"mean": -3.68, "standard_error": 0.008, "cells": 6}, "reuss_lower_bound_on_youngs_modulus_gpa": 130.187, "neighbours": {"Hf": {"O": {"number": 6.451, "median_distance_angstrom": 2.11}}, "O": {"Hf": {"number": 1.128, "median_distance_angstrom": 2.11}, "Zr": {"number": 2.128, "median_distance_angstrom": 2.128}}, "Zr": {"O": {"number": 6.545, "median_distance_angstrom": 2.128}}}, "spectrum": {"note": "Near and below the gap it includes the defect states that so fast a quench leaves.", "photon_energy_ev": [4.1, 4.6, 5.1, 5.6, 6.1, 6.6, 7.1, 7.6, 8.1], "epsilon_2": [0.0, 0.006, 0.056, 0.39, 1.429, 3.047, 4.581, 5.48, 5.821]}, "notes_on_the_results": {"remarks": ["HSE06's highest filled and lowest empty levels at Γ, which may be a defect's, lie 5.04, 4.91, 4.24, 5.19 eV apart in the cells. It puts the six levels on each side of the gap 1.12 eV further apart, on average, than r²SCAN does.", "Tauc's line is fitted to the cells' mean r²SCAN spectrum of independent electrons, raised by that much, where α is 30,000 to 200,000 cm⁻¹. α first reaches 10,000 cm⁻¹ at 5.25 eV and 100,000 cm⁻¹ at 5.90 eV.", "The cells' own indices are 2.145, 2.166, 2.166, 2.184, and those cells' mean density is 6.905 g/cm³."]}, "run_times": ["melt and quench on the learned potential PET-MAD-S 1.6 (with VASP's single points, to correct its pressure), 6 runs (99 to 102 atoms): 6,675 to 13,291 s each on 4 vCPUs (AMD EPYC).", "r²SCAN+rVV10 relaxation in VASP, 6 runs (99 to 102 atoms): 365 to 651 s each on 16 vCPUs (AMD EPYC).", "r²SCAN response to a field in VASP, 4 runs (99 to 102 atoms): 915 to 3,324 s each on 16 vCPUs (AMD EPYC, Intel Xeon).", "r²SCAN+rVV10 force constants in VASP, 4 runs (99 to 102 atoms): 515 to 628 s each on 16 vCPUs (AMD EPYC, Intel Xeon).", "r²SCAN+rVV10 elastic constants in VASP, 6 runs (99 to 102 atoms): 673 to 1,357 s each on 16 vCPUs (AMD EPYC, Intel Xeon).", "HSE06 levels in VASP, 4 runs (99 to 102 atoms): 175 to 256 s each on 16 vCPUs (AMD EPYC, Intel Xeon).", "r²SCAN optical spectrum in VASP, 4 runs (99 to 102 atoms): 704 to 1,111 s each on 16 vCPUs (AMD EPYC)."]}